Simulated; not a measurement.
{"formula": "K2ZnCl4", "space_group": "Pna2_1", "property": "surface energy and band edges", "of": {"face": "(1 0 0)", "termination": "Cl, with K at 0.15 Å and K at 1.34 Å beneath it as cut"}, "method": {"name": "r²SCAN+rVV10 on a slab", "program": "dft"}, "notes": ["The cut isn't flat, but goes round some atoms.", "The cut breaks 20.7 K–Cl (3.08 to 3.79 Å) bonds per nm², for the two new faces together.", "The slab is bare and stoichiometric. A learned potential (PET-OMat) chose its cut and starting positions, from which r²SCAN+rVV10 relaxed it, with its middle held.", "The remaining notes are on the crystal's structure and ground state.", "The gap of a halide in r²SCAN+rVV10 is typically 25 to 35% too narrow, by our tests."], "caution": "Some of these results are doubtful; see the notes after them.", "structure": {"cell": {"a": 8.83, "b": 12.405, "c": 7.012}, "sites": [["K", "4a", 0.0192, 0.1787, 0], ["K", "4a", 0.1156, 0.4304, 0.4989], ["Zn", "4a", 0.2162, 0.0746, 0.4978], ["Cl", "4a", 0.0362, 0.9205, 0.9932], ["Cl", "4a", 0.1766, 0.6534, 0.7417], ["Cl", "4a", 0.1861, 0.4051, 0.9982], ["Cl", "4a", 0.1785, 0.6542, 0.2541]], "relaxed_in": "r²SCAN+rVV10", "starting_structure": "a calculated one from the Materials Project", "slab": {"atoms": 84, "thickness_A": 26.5, "surface_cell": {"a": 7.01, "b": 12.4, "gamma": 90.0}}}, "values": {"surface_energy_J_per_m2": null, "ionisation_energy_eV": null, "electron_affinity_eV": null}, "ground_state": {"method": "r²SCAN+rVV10", "program": "dft", "energy_above_hull_meV_per_atom": 8, "magnetic_order": "none"}, "notes_on_the_results": {"notes": ["More than 3.5 Å below the face, neighbouring atoms move 1.0 Å against each other as the slab relaxes, so it may no longer be a piece of this crystal. So its figures are unreliable, and none is given as a value.", "The remaining notes are on the crystal's structure and ground state.", "The crystal's structure is within 0.1 Å of space group Pnma.", "The crystal lies 8 meV per atom above another structure of this formula, in space group Pna2_1."], "on_the_method": {"known_error": "None applies, since it gives no value."}}, "run_times": {"this_property": ["The learned potential PET-OMat, first guess at the structure, which DFT may not use (28 atoms): 9 s on 4 vCPUs (AMD EPYC).", "The learned potential PET-OMat, screening and relaxations of candidate slabs, 5 runs: from 2.6 min (at most 128 atoms, 1 face) to 19 min (at most 128 atoms, 14 faces) on 16 vCPUs (AMD EPYC), summing to 37 min.", "r²SCAN+rVV10 relaxation in a fixed cell, 9 runs (6 k-points, cell with vacuum): from 19 s (28 atoms, 5 steps) to 2.9 min (84 atoms, 5 steps) on 16 vCPUs, summing to 11 min.", "r²SCAN+rVV10 single point, 13 runs: from 10 s (28 atoms, 24 k-points) to 50 s (84 atoms, 6 k-points, cell with vacuum) on 16 vCPUs, summing to 6.3 min.", "r²SCAN+rVV10 single point, 3 runs (28 atoms): from 33 s (4 k-points, cell with vacuum) to 35 s (18 k-points) on 4 vCPUs (Intel Xeon), summing to 1.7 min.", "r²SCAN+rVV10 single point with band energies, 4 runs (cell with vacuum): from 78 s (56 atoms, 9 k-points, bands at 20 k-points) to 3.1 min (84 atoms, 6 k-points, bands at 14 k-points) on 16 vCPUs, summing to 8.8 min.", "r²SCAN+rVV10 single point with band energies, 2 runs (28 atoms, bands at 1 k-point): 18 s (8 k-points) and 20 s (12 k-points) on 4 vCPUs (AMD EPYC).", "HSE06 single point (28 atoms, 8 k-points): 21 s on 32 vCPUs (AMD EPYC).", "HSE06 single point, 2 runs (cell with vacuum): 32 s (28 atoms, 4 k-points) and 76 s (56 atoms, 2 k-points) on 16 vCPUs (AMD EPYC).", "Together these used 18 vCPU-hours.", "These runs were for 6 cuts of its faces together."]}}